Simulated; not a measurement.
{"formula": "LaSc3(BO3)4", "space_group": "R32", "property": "lattice thermal conductivity", "of": {"temperature_K": 600}, "method": {"name": "the phonons' Boltzmann equation with three-phonon, four-phonon and isotope scattering, and wave-like tunnelling between branches, on forces from r²SCAN", "program": "The DFT code, phono3py 4.13 and FourPhonon 1.3, with our own scripts for the force constants", "known_error": "In our test of r²SCAN near 300 K on 7 crystals with such strongly damped phonons, it was typically a factor of 1.4 from the measured value, and mostly too low."}, "notes": ["The crystal is taken as perfectly ordered, and any mixing of its elements on one kind of site, as in a solid solution, would usually lower the conductivity, and greatly if their masses differ widely.", "The conductivity is a mean over directions, for the perfect lattice as it is at 0 K, whether or not that survives to this temperature.", "The force constants were fitted to the forces in 70 randomly displaced supercells, with Born charges found by perturbation theory with r²SCAN.", "The strongest bonds set the cubic forces' share, which says little of a loosely held atom.", "The carriers' medians are weighted by the heat that each mode carries, and that of the free path needn't be the product of the other two. These medians follow whichever modes still carry the heat, so more scattering can raise them.", "Branches are counted from the lowest at each wavevector.", "The phonons' mesh has 375 wavevectors, and a listed mode's share of the heat is that of all its equivalent wavevectors together. The modes nearest Γ also stand for the longer waves that the mesh misses, so their shares, and those of the lowest frequencies, depend on the mesh. The four-phonon rates are sampled at random, so the lifetime and share of a mode that is scattered mostly that way can be far off.", "Tunnelling between branches is in the conductivity, and is left out of the shares of the heat and of the medians.", "The grains' walls are taken to scatter every phonon. The values by axis within one grain have the bulk crystal's tunnelling.", "An element's sites are numbered in the order in which the structure lists them.", "Wavevectors q are in the reciprocal axes of the conventional cell. After ≡ comes the shortest equivalent one.", "The remaining notes are on the crystal's structure and ground state.", "The gap in r²SCAN is typically 20 to 30% too narrow, by our tests."], "caution": "Some of these results are doubtful; see the notes after them.", "values": {"conductivity_W_per_m_K": 1.9, "conductivity_by_axis_W_per_m_K": {"a": 2.0, "b": 2.0, "c": 1.6}, "isotopically_pure_conductivity_W_per_m_K": 1.9, "conductivity_in_100_nm_grains_W_per_m_K": 1.8, "conductivity_by_axis_within_one_100_nm_grain_W_per_m_K": {"a": 1.9, "b": 1.9, "c": 1.6}, "frequency_below_which_heat_is_carried_in_100_nm_grains_cm-1": {"50%": 123, "90%": 424}, "percent_of_heat_by_the_lowest_three_branches_in_100_nm_grains": 34, "lattice_thermal_diffusivity_mm2_per_s": 0.59, "isochoric_heat_capacity_MJ_per_m3_K": 3.16, "heat_carriers": {"median_free_path_nm": 1.7, "median_speed_km_per_s": 2.5, "median_lifetime_ps": 0.66, "percent_of_heat_capacity_that_carries_half_the_heat": 4.1}, "frequency_below_which_heat_is_carried_cm-1": {"50%": 114, "90%": 415}, "percent_of_heat_by_frequency_cm-1": {"0 to 100": 42, "100 to 200": 30, "200 to 300": 13, "300 to 400": 5, "400 to 500": 4, "500 to 600": 1, "600 to 700": 1, "700 to 800": 3, "over 800": 2}, "percent_of_heat_by_branch": {"1": 12, "2": 15, "3": 9, "4": 11, "5": 6, "6": 6, "7 to 60": 41}, "modes_that_carry_the_most_heat": [{"branch": 1, "at": "q = (1/5, 0, 0)", "equivalent_wavevectors": 6, "frequency_cm-1": 24, "speed_km_per_s": 3.3, "lifetime_ps": 6.1, "percent_of_heat": 3.7}, {"branch": 4, "at": "q = (1/5, 0, 0)", "equivalent_wavevectors": 6, "frequency_cm-1": 59, "speed_km_per_s": 4.7, "lifetime_ps": 2.0, "percent_of_heat": 2.5}, {"branch": 2, "at": "q = (0, 0, 1/5)", "equivalent_wavevectors": 2, "frequency_cm-1": 29, "speed_km_per_s": 3.3, "lifetime_ps": 9.8, "percent_of_heat": 2.5}, {"branch": 2, "at": "q = (1/5, 0, 1/5)", "equivalent_wavevectors": 6, "frequency_cm-1": 38, "speed_km_per_s": 2.8, "lifetime_ps": 5.8, "percent_of_heat": 2.4}, {"branch": 2, "at": "q = (0, 1/5, 1/5)", "equivalent_wavevectors": 6, "frequency_cm-1": 50, "speed_km_per_s": 3.3, "lifetime_ps": 3.0, "percent_of_heat": 1.8}, {"branch": 6, "at": "q = (1/5, 1/5, 0)", "equivalent_wavevectors": 6, "frequency_cm-1": 137, "speed_km_per_s": 7.1, "lifetime_ps": 0.68, "percent_of_heat": 1.5}, {"branch": 1, "at": "q = (1/5, 1/5, 1/5)", "equivalent_wavevectors": 12, "frequency_cm-1": 40, "speed_km_per_s": 3.2, "lifetime_ps": 1.6, "percent_of_heat": 1.4}, {"branch": 4, "at": "q = (0, 1/5, 1/5)", "equivalent_wavevectors": 6, "frequency_cm-1": 70, "speed_km_per_s": 4.5, "lifetime_ps": 1.2, "percent_of_heat": 1.3}], "heat_capacity_weighted_anharmonic_linewidth_percent_of_frequency": 6.6, "that_linewidth_without_four_phonon_scattering_percent": 3.6, "cubic_forces_at_classical_thermal_displacements_percent_of_harmonic": 18, "four_phonon_percent_of_heat_carrying_phonons_scattering": 35, "tunnelling_percent_of_conductivity": 52}, "structure": {"cell": {"a": 9.836, "c": 7.971}, "sites": [["La", "3a", 0, 0, 0], ["Sc", "9d", 0.4513, 0, 0], ["B", "3b", 0, 0, 0.5], ["B", "9e", 0.5508, 0, 0.5], ["O", "9e", 0.1403, 0, 0.5], ["O", "9e", 0.4106, 0, 0.5], ["O", "18f", 0.0208, 0.8075, 0.1824]], "relaxed_in": "r²SCAN", "starting_structure": "a calculated one from the Materials Project"}, "ground_state": {"method": "r²SCAN", "program": "dft", "energy_above_hull_meV_per_atom": 0, "magnetic_order": "none"}, "notes_on_the_results": {"notes": ["The conductivity would be 48% higher without four-phonon scattering, and unchanged in the relaxation-time approximation.", "Our own correction for the longest sound waves, which phono3py's mesh samples poorly, gives 3% of the conductivity.", "Tunnelling isn't calculated again for the mean values without four-phonon scattering, with one isotope of each element and in grains, but is held at 0.96 W/(m K).", "By the fitted force constants, the lowest optical mode at Γ is 30 cm⁻¹, with 42% of its kinetic energy on O (20% on O3 and 15% on O2), 41% on La and 14% on Sc; and the lowest mode of the waves that double the cell, at q = (0, 1/2, 1) ≡ (1/2, 1/2, 0), is 39 cm⁻¹, with 48% of its kinetic energy on La and 41% on O (19% on O2 and 19% on O3). Under 40 cm⁻¹ the fit can be off by tens of cm⁻¹, and can hide a weak instability.", "At 600 K its phonons are strongly damped. Heat then also shifts their frequencies, which is left out, and can change the value by a third or more.", "A separate calculation of its harmonic spectrum, by frozen waves, found no imaginary mode at its own wavevectors."]}, "run_times": {"this_property": ["Drawing of randomly displaced supercells: 2 s on 4 vCPUs (AMD EPYC).", "r²SCAN single point, 54 runs: from 9 s (80 atoms, 4 k-points) to 24 s (100 atoms, 9 k-points) on 16 vCPUs (AMD EPYC), summing to 12 min.", "r²SCAN single point, 20 runs: from 15 s (60 atoms, 4 k-points) to 33 s (100 atoms, 2 k-points) on 4 vCPUs (AMD EPYC), summing to 6.8 min.", "r²SCAN DFPT permittivity and Born charges with their ground state (20 atoms, 54 k-points, further k-points of its own for the field's response): 10 s on 16 vCPUs (AMD EPYC).", "phono3py and FourPhonon, phonon Boltzmann transport with three-phonon scattering and randomly sampled four-phonon processes, after a fit of force constants to given forces (20 atoms, 375 three-phonon q-points): 4.1 min on 16 vCPUs (AMD EPYC).", "Together these used 4.7 vCPU-hours."]}}